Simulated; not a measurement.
{"formula": "RuAl12", "space_group": "Im-3", "property": "orbital make-up of the electronic states", "method": {"name": "r²SCAN, with Löwdin's projections of the states", "program": "our DFT code", "known_error": "In our tests on 61 crystals, our DFT code and VASP agreed within 0.05 eV on a centre and 1 point on a share nine times in ten, but another choice of orbitals often changes a share by 10 to 60% of itself, and typically moves a centre by 0.1 eV, or by 0.3 for an early metal's d and 0.7 for a metal's p."}, "notes": ["Our DFT code projects the states on free atoms' orbitals, made orthogonal by Löwdin's method, and our own script averages over energy, so counts and shares are approximate.", "A shell's centre is the mean energy of the middle 80% of its filled states, over all its element's atoms, and its marks are the means around their 10% and 90% points. Its count includes its share of the bonds, so a formally empty shell has one too.", "Energies are from the Fermi level, and states are counted down to −12 eV, or −17 for Al 3p. A shell may have gaps between its marks, so its centre is a mean and needn't be a level. Weight in a distant band can pull a mark far out, and the centre too.", "Densities of states are of both spins, and are converged to about 5%, except beside narrow peaks and in dips. Those at the Fermi level are averaged over about 0.1 eV, so beside a steep edge they take in its tail.", "The rest of the states lies in shells that aren't named, such as most elements' outer s, or in no orbital, as between the atoms. Most metals' empty p shells aren't projected on, so their neighbours' counts and shares take in part of that weight."], "structure": {"cell": {"a": 7.465}, "sites": [["Ru", "2a", 0, 0, 0], ["Al", "24g", 0, 0.1896, 0.307]], "relaxed_in": "r²SCAN", "starting_structure": "a calculated one from the Alexandria database"}, "values": {"filled_shells": {"Ru 4d": {"electrons_per_atom": 7.6, "centre_eV": -3.33, "lower_mark_eV": -5.6, "upper_mark_eV": -1.5}, "Al 3p": {"electrons_per_atom": 2.1, "centre_eV": -4.38, "lower_mark_eV": -8.8, "upper_mark_eV": -1.1}}, "states_at_the_fermi_level_per_eV_per_atom": 0.26, "mean_states_per_eV_per_atom_in_ranges_from_the_fermi_level": {"−1.5 to 0 eV": 0.31, "−0.3 to 0 eV": 0.21, "0 to 0.3 eV": 0.28, "0 to 1.5 eV": 0.4}, "shares_at_the_fermi_level_percent": {"Al 3p": 58, "Ru 4d": 11, "the rest": 31}, "states_at_the_fermi_level_per_eV_per_atom_of_its_element": {"Ru 4d": 0.35, "Al 3p": 0.16}}, "ground_state": {"method": "r²SCAN", "program": "our DFT code", "energy_above_hull_meV_per_atom": 5, "magnetic_order": "none"}, "notes_on_the_results": {"notes": ["Within 1.5 eV of the Fermi level the density of states, per eV and atom and averaged over about 0.1 eV, is highest (0.56) at +1.15 eV. Within 1.5 eV of the Fermi level it is lowest (0.20) at −0.25 eV."]}, "run_times": {"this_property": ["Our DFT code, r²SCAN single point with density of states (13 atoms, 7×7×7 k-mesh, 13×13×13 k-mesh for the density of states): 7 s on 16 vCPUs (AMD EPYC)."]}}